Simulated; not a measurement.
{"formula": "RaEu2PdO5", "space_group": "P4/mbm", "property": "magnetic ordering temperature, exchange couplings and magnons", "method": {"name": "r²SCAN+U (U = 5.4 eV on Eu) linear response, with a classical Monte Carlo", "program": "The DFT code and UppASD 6.0.2", "known_error": "Our tests had too few crystals with such spins to give its error."}, "notes": ["These values belong to the calculated collinear order, which may well not be the real one, and another order would have others.", "The spins are turned slightly, with all the electrons free to relax, and the energy is mapped on E = −Σ J e·e over pairs of unit vectors, so a positive J favours parallel spins.", "The response is on a k-mesh of 90 points, with 192 empty bands and a smearing of 0.05 eV.", "The Curie–Weiss temperature is much rougher than an ordering temperature, and can have the wrong sign where couplings compete.", "With the same couplings, quantum spins S would have mean-field and Curie–Weiss temperatures (S + 1)/S times as large as these classical ones.", "The model leaves out the spins' dipolar energy, which matters where they order at a few kelvin.", "With a U the couplings and magnons may still be too strong. Classical spins order too low, which can hide that in the temperature.", "The values leave out spin–orbit coupling.", "The remaining notes are on the crystal's structure and ground state.", "Nearly all the compounds of Ra from which the hull is built are copies of like elements' compounds, so a missing competing phase is likelier than usual.", "r²SCAN puts Eu's filled 4f levels too high, which narrows the gap of a compound of divalent Eu or closes it, and its volume can be 5% too small. It also binds trivalent Eu too weakly, by about 0.6 eV for each Eu atom beyond its usual error, in our test against measurement.", "Beside the open 4f shell of trivalent Ce, Eu or Yb, the gap in r²SCAN usually opens at the 4f levels, and was 4 to 8 times too narrow in our tests on five oxides.", "r²SCAN can choose the wrong magnetic order, or give one to a crystal that really has none."], "caution": "Some of these results are doubtful; see the notes after them.", "structure": {"cell": {"a": 6.711, "c": 5.933}, "sites": [["Ra", "2a", 0, 0, 0], ["Eu", "4h", 0.1743, 0.6743, 0.5], ["Pd", "2d", 0, 0.5, 0], ["O", "2b", 0, 0, 0.5], ["O", "8k", 0.3603, 0.8603, 0.253]], "relaxed_in": "r²SCAN", "starting_structure": "a guess, made by putting other elements into another crystal's structure, with its cell estimated from like compounds, by learned potentials and a fit to DFT's volumes"}, "values": {"curie_temperature_K": null}, "ground_state": {"method": "r²SCAN", "program": "dft", "energy_above_hull_meV_per_atom": 0, "magnetic_order": "ferromagnetic", "kind_of_order_is_decided_in_this_method": false}, "notes_on_the_results": {"notes": ["None of the figures below is given as a value, since its Eu has the moment of the trivalent ion, whose real orbital moment cancels its spin, so that the real crystal may lack the model's spins on Eu.", "In this calculation it is an insulator. Its spins are Eu 6.00 μB, with what they induce around them.", "The chief couplings in meV, each with the first atom's number of such neighbours: Eu–Eu +1.04 (1 at 3.31 Å), +0.27 (3 at 3.51 Å), +0.09 (1 at 3.51 Å), −0.49 (1 at 4.96 Å), −0.35 (1 at 4.96 Å), −0.02 (2 at 5.93 Å), +0.01 (8 at 6.89 Å).", "All of one atom's couplings add up to: Eu +1.23 meV. The model fades them out between 7 and 14 Å, and each sum is of the faded ones, though the chief couplings are given whole. Pairs that the crystal's symmetry relates have different couplings in this order, which no Heisenberg model on a rigid lattice would give. One cause may be that the order strains the cell, so that the pairs' lengths differ from those listed by up to 0.08 Å. The couplings are therefore averaged, and then add up to: Eu +1.23 meV.", "Cooled in UppASD, the model ends in another collinear order, 0.33 meV per spin below this order. That gain is 34.5% of the cooled state's energy. In that state the Eu–Eu pairs at 3.51 Å that are parallel in this order have a mean cosine of 0.00, and the Eu–Eu pairs at 4.96 Å that are parallel in this order have a mean cosine of −1.00. That is for the averaged couplings. With those that were calculated, a small turn lowers this order's energy markedly, so a canted state or another order may lie lower.", "In a classical Monte Carlo (UppASD) the cooled state orders at 2.5 K, against 7.3 K in mean field. That state isn't the collinear order that was calculated. Couplings from small turns may not hold so far from the calculated order, so they suggest only that turning some spins would lower it. In one direction its order has next to no stiffness, since its layers or chains are hardly coupled or since couplings cancel, and a lone layer or chain of such spins never quite orders. So the Monte Carlo's figure is only an estimate: the temperature at which the order spreads across the finite sample that was simulated, or across one of its layers. Whether and where the real crystal orders would depend on its anisotropy and on quantum fluctuations, which are left out. The Curie–Weiss temperature is +4.8 K for these classical spins.", "In our tests this response put near neighbours' couplings up to about 4 meV too far in favour of the order that it started from. With couplings as weak as these, that can decide whether the order is stable, and raise its temperature and its magnons' energies and speeds.", "The remaining notes are on the crystal's structure and ground state.", "Its Eu has a moment of about 6 μB, which marks it as trivalent, or nearly so. The real trivalent ion has no moment in its ground state, since its orbital moment, which is left out here, cancels its spin. r²SCAN also puts its one empty majority-spin 4f level at or just above the Fermi level, which closes any real gap or makes it far too narrow.", "The magnetic order is undecided, since the states that were compared may fill their orbitals differently.", "A distortion to a lower symmetry shifts atoms by up to 0.08 Å, which is averaged out in the structure that is given."]}, "run_times": {"this_property": ["r²SCAN+U single point (18 atoms, 54 k-points, spin-polarised, light settings): 5.3 min on 4 vCPUs (Intel Xeon).", "r²SCAN+U single point with exchange couplings (18 atoms, 90 k-points, spin-polarised): 5.5 min on 16 vCPUs (AMD EPYC).", "UppASD, classical Heisenberg Monte Carlo temperature scan with the model's ground state (4 spins and 346 couplings per cell, supercells of some thousands of spins): 34 s on 16 vCPUs (Intel Xeon).", "Together these used 2.0 vCPU-hours."]}}